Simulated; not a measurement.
{"material": "amorphous B₀.₅Sc₀.₅O₁.₂₉N₀.₁₄ on 4H-SiC", "family": "amorphous insulators on GaN and silicon carbide", "design": {"channel": "4H-SiC", "host": "Sc", "guest": "B", "share": 0.5, "nitrogen": 0.1}, "what": "one cell of amorphous B₀.₅Sc₀.₅O₁.₂₉N₀.₁₄", "formula": "Sc25B25N8O63", "method": "Quenched from the melt with the learned potential PET-MAD, which also gave the vibrations, and relaxed with its cell in r²SCAN (our DFT code). The gap with vibrations is from one snapshot, so its difference from the gap at rest is noisy. A gap is at Γ. It passes over one filled level for every 20 anions, and up to as many empty ones that are spread over fewer than ten atoms. The optical permittivity is from r²SCAN in VASP.", "check_against_measurements": {"summary": "Barriers for holes were compared with 18 photoemission values from three groups, mostly of simple oxides on GaN. A change of insulator within one group's values was 0.63 eV off, against 1.03 eV for predicting no change, but among the metal oxides alone it was hardly better than predicting no change. Barriers for electrons failed the same check (1.6 eV off, no better than no change), and oxynitrides, the interface's own dipole and the other properties are unchecked.", "properties": {"barrier for holes": {"bar": "missed, with an error in a change of 0.63 eV, where 0.5 was allowed and predicting no change gives 1.03", "least_change_taken_as_resolved": "0.65 eV"}}, "failed": {"barrier for electrons": "an error in a change of 1.63 eV, against a bar of 0.50 and 1.60 for predicting no change"}}, "known_limit": "Against 12 measured cases on GaN and SiC, ten of this method's conduction edges were within about 0.8 eV, as often high as low. MgO's was about 3 eV too low, and that of an oxide of Al and Ti 1.5 eV too high. So a change in the barrier for electrons between insulators was no better than predicting none.", "caveats": ["By our own rule, a cell is partly crystallised if its cations' strongest Bragg peak is over half a perfect crystal's. Glassy ones have 0.15 to 0.4 of it, and some lie between.", "The hybrid's gaps of these glasses can miss those of real films by about 2 eV either way. Silica's is 9.9 eV against a measured 8.9 (Afanas'ev and Stesmans, 2000), and MgO's barriers on GaN are 2.3 eV for holes and 0.1 for electrons, against a measured 1.2 and 2.8 (Supardan and colleagues, 2019)."], "quench_ps": 14.1, "partly_crystallised": false, "density_g_cm3": 2.85, "optical_permittivity_zz": 3.385, "gap_ev": {"r2scan": 4.389, "hse06": 5.573, "dielectric_dependent_pbe0": 6.789, "dielectric_dependent_pbe0_with_vibrations": 6.503}, "cations": {"B": {"anions_around": 2.96, "median_bond_angstrom": 1.38}, "Sc": {"anions_around": 6.08, "median_bond_angstrom": 2.153}}, "largest_force_left_ev_angstrom": 0.026, "structure_from_learned_potential": {"lattice_angstrom": [[11.441, 0.0, 0.0], [0.0, 11.441, 0.0], [0.0, 0.0, 11.441]], "sites_fractional": [["O", 0.1765, 0.5804, 0.9471], ["O", 0.309, 0.3508, 0.3149], ["O", 0.1373, 0.6631, 0.3231], ["O", 0.6751, 0.6103, 0.7069], ["B", 0.9429, 0.3437, 0.3292], ["O", 0.0498, 0.4421, 0.5838], ["B", 0.2133, 0.4185, 0.2803], ["O", 0.7364, 0.0872, 0.8689], ["B", 0.4306, 0.1108, 0.9565], ["N", 0.1954, 0.9183, 0.9001], ["O", 0.8902, 0.435, 0.3902], ["O", 0.9962, 0.491, 0.7855], ["Sc", 0.4825, 0.9778, 0.6777], ["O", 0.9832, 0.5551, 0.1808], ["B", 0.9742, 0.448, 0.1381], ["O", 0.761, 0.0368, 0.5934], ["B", 0.7894, 0.0943, 0.283], ["B", 0.2299, 0.6354, 0.3928], ["B", 0.7027, 0.1298, 0.6331], ["B", 0.2817, 0.9599, 0.9618], ["Sc", 0.0192, 0.8812, 0.9273], ["Sc", 0.4419, 0.2481, 0.5827], ["Sc", 0.8267, 0.575, 0.7993], ["Sc", 0.8948, 0.1152, 0.7823], ["O", 0.7589, 0.2241, 0.6883], ["B", 0.9484, 0.9417, 0.364], ["Sc", 0.138, 0.6433, 0.1336], ["O", 0.0997, 0.0928, 0.486], ["B", 0.6443, 0.2976, 0.3736], ["O", 0.465, 0.3871, 0.1473], ["O", 0.4428, 0.6483, 0.7063], ["B", 0.904, 0.7454, 0.4677], ["O", 0.9531, 0.3472, 0.2094], ["O", 0.7307, 0.6501, 0.2231], ["Sc", 0.5807, 0.7009, 0.8103], ["O", 0.1423, 0.1232, 0.6866], ["Sc", 0.027, 0.5596, 0.4265], ["B", 0.4668, 0.9781, 0.4137], ["N", 0.3731, 0.0119, 0.0141], ["O", 0.535, 0.9379, 0.5037], ["O", 0.3428, 0.622, 0.346], ["O", 0.9618, 0.1822, 0.6226], ["Sc", 0.8257, 0.0692, 0.0312], ["Sc", 0.2072, 0.9521, 0.7213], ["N", 0.5752, 0.5239, 0.0135], ["O", 0.603, 0.5176, 0.4451], ["O", 0.9079, 0.7336, 0.8803], ["O", 0.7505, 0.4697, 0.8997], ["O", 0.9939, 0.9964, 0.0826], ["O", 0.6242, 0.0718, 0.0757], ["O", 0.2045, 0.5976, 0.5019], ["B", 0.8104, 0.7788, 0.9317], ["Sc", 0.3018, 0.2851, 0.1265], ["O", 0.2133, 0.4625, 0.171], ["O", 0.1262, 0.4199, 0.3628], ["O", 0.519, 0.2753, 0.395], ["N", 0.2577, 0.2662, 0.5684], ["O", 0.6672, 0.3507, 0.2689], ["N", 0.938, 0.8682, 0.4689], ["Sc", 0.6241, 0.9591, 0.9263], ["Sc", 0.4541, 0.4641, 0.3535], ["B", 0.7699, 0.7285, 0.3087], ["Sc", 0.5824, 0.2438, 0.1196], ["N", 0.3463, 0.089, 0.6674], ["Sc", 0.2381, 0.4459, 0.5968], ["O", 0.5348, 0.3533, 0.7018], ["B", 0.3512, 0.7268, 0.7228], ["O", 0.2363, 0.4835, 0.7754], ["O", 0.4481, 0.9231, 0.3136], ["N", 0.4823, 0.5895, 0.1976], ["O", 0.805, 0.8904, 0.9763], ["O", 0.427, 0.2183, 0.0055], ["O", 0.8552, 0.4596, 0.6451], ["O", 0.4289, 0.0987, 0.4273], ["Sc", 0.7115, 0.9581, 0.4446], ["O", 0.4546, 0.1602, 0.2272], ["B", 0.9726, 0.465, 0.6717], ["B", 0.3725, 0.6457, 0.2238], ["B", 0.2525, 0.1635, 0.6401], ["Sc", 0.8653, 0.3081, 0.545], ["O", 0.1809, 0.2814, 0.9938], ["O", 0.9368, 0.1742, 0.9469], ["O", 0.7268, 0.8364, 0.3183], ["B", 0.0634, 0.13, 0.5904], ["Sc", 0.1142, 0.4183, 0.906], ["O", 0.7148, 0.2861, 0.4643], ["B", 0.5012, 0.4965, 0.1116], ["O", 0.3017, 0.7038, 0.1537], ["O", 0.8247, 0.1492, 0.1861], ["B", 0.6544, 0.4404, 0.9607], ["O", 0.8657, 0.0292, 0.3568], ["O", 0.6774, 0.0884, 0.3257], ["O", 0.6387, 0.3185, 0.9698], ["B", 0.4658, 0.1747, 0.3425], ["Sc", 0.7393, 0.5155, 0.3428], ["O", 0.9914, 0.4084, 0.0276], ["B", 0.0243, 0.905, 0.1559], ["O", 0.3566, 0.8417, 0.6923], ["N", 0.8434, 0.6707, 0.3951], ["Sc", 0.0407, 0.224, 0.0847], ["O", 0.5855, 0.8688, 0.7817], ["O", 0.022, 0.9126, 0.2764], ["Sc", 0.1555, 0.2284, 0.3926], ["O", 0.405, 0.4469, 0.5292], ["Sc", 0.6128, 0.6859, 0.0975], ["O", 0.2566, 0.6928, 0.7894], ["O", 0.9816, 0.7016, 0.5558], ["O", 0.5822, 0.1322, 0.6448], ["B", 0.2271, 0.5877, 0.8375], ["O", 0.7129, 0.7076, 0.9342], ["Sc", 0.618, 0.2331, 0.8088], ["B", 0.0273, 0.8224, 0.5523], ["O", 0.5027, 0.0904, 0.8603], ["O", 0.1189, 0.86, 0.6057], ["O", 0.5563, 0.8438, 0.0568], ["Sc", 0.5457, 0.5103, 0.6183], ["O", 0.1652, 0.2015, 0.2144], ["O", 0.9712, 0.2514, 0.3947], ["O", 0.0556, 0.8028, 0.1024], ["O", 0.9825, 0.9727, 0.7913], ["Sc", 0.4922, 0.9745, 0.1549]]}, "structure_after_r2scan": {"lattice_angstrom": [[12.09, -0.044, 0.001], [-0.044, 10.849, -0.286], [0.001, -0.286, 11.174]], "sites_fractional": [["O", 0.1974, 0.5997, 0.958], ["O", 0.3135, 0.3574, 0.3233], ["O", 0.1657, 0.7002, 0.34], ["O", 0.6741, 0.5993, 0.7207], ["B", 0.9508, 0.3519, 0.3257], ["O", 0.062, 0.4663, 0.5948], ["B", 0.2231, 0.4263, 0.2962], ["O", 0.7399, 0.1052, 0.8801], ["B", 0.427, 0.1017, 0.9449], ["N", 0.1816, 0.92, 0.8664], ["O", 0.9021, 0.4439, 0.3978], ["O", 0.9883, 0.481, 0.7989], ["Sc", 0.4898, 0.9715, 0.6824], ["O", 0.0086, 0.5866, 0.2516], ["B", 0.9943, 0.4927, 0.1694], ["O", 0.7518, 0.0228, 0.5551], ["B", 0.7705, 0.075, 0.265], ["B", 0.2514, 0.6607, 0.4052], ["B", 0.7023, 0.1149, 0.6164], ["B", 0.2698, 0.9547, 0.9275], ["Sc", 0.0255, 0.8746, 0.9151], ["Sc", 0.4374, 0.2439, 0.586], ["Sc", 0.812, 0.5543, 0.8053], ["Sc", 0.894, 0.1544, 0.7891], ["O", 0.7635, 0.2134, 0.6726], ["B", 0.9439, 0.945, 0.3473], ["Sc", 0.157, 0.6585, 0.1484], ["O", 0.0957, 0.0878, 0.4852], ["B", 0.6376, 0.2891, 0.3717], ["O", 0.4597, 0.3946, 0.1532], ["O", 0.4549, 0.6409, 0.7306], ["B", 0.8804, 0.7598, 0.4639], ["O", 0.9723, 0.3691, 0.2044], ["O", 0.7437, 0.6042, 0.2303], ["Sc", 0.5832, 0.6974, 0.8426], ["O", 0.1501, 0.1143, 0.687], ["Sc", 0.0555, 0.5749, 0.4331], ["B", 0.4652, 0.9627, 0.4063], ["N", 0.3647, 0.9911, 0.9783], ["O", 0.5302, 0.9196, 0.4955], ["O", 0.3573, 0.6443, 0.3549], ["O", 0.976, 0.1903, 0.6304], ["Sc", 0.8532, 0.0688, 0.0089], ["Sc", 0.2265, 0.9349, 0.6907], ["N", 0.576, 0.521, 0.0129], ["O", 0.593, 0.5251, 0.4508], ["O", 0.9066, 0.7355, 0.8762], ["O", 0.7218, 0.4217, 0.8752], ["O", 0.0147, 0.0171, 0.071], ["O", 0.5676, 0.0404, 0.0839], ["O", 0.2238, 0.6135, 0.5115], ["B", 0.8145, 0.7714, 0.9385], ["Sc", 0.3046, 0.2871, 0.1308], ["O", 0.2209, 0.4812, 0.1906], ["O", 0.1382, 0.4176, 0.3782], ["O", 0.5233, 0.2638, 0.4059], ["N", 0.2587, 0.2603, 0.5669], ["O", 0.6501, 0.3403, 0.2643], ["N", 0.9474, 0.8703, 0.449], ["Sc", 0.6308, 0.9666, 0.9307], ["Sc", 0.4569, 0.4735, 0.3548], ["B", 0.7405, 0.715, 0.2995], ["Sc", 0.5602, 0.225, 0.1283], ["N", 0.349, 0.0846, 0.6681], ["Sc", 0.2425, 0.449, 0.5984], ["O", 0.533, 0.3481, 0.7038], ["B", 0.3666, 0.7187, 0.7257], ["O", 0.2313, 0.4764, 0.7844], ["O", 0.4528, 0.9069, 0.2992], ["N", 0.488, 0.6093, 0.1988], ["O", 0.792, 0.8857, 0.9911], ["O", 0.4084, 0.2105, 0.0043], ["O", 0.8688, 0.4497, 0.642], ["O", 0.424, 0.086, 0.4293], ["Sc", 0.6873, 0.9237, 0.4169], ["O", 0.4275, 0.1658, 0.2329], ["B", 0.9795, 0.4666, 0.6768], ["B", 0.3873, 0.671, 0.232], ["B", 0.2561, 0.1577, 0.6421], ["Sc", 0.8672, 0.2943, 0.5324], ["O", 0.1726, 0.2985, 0.0069], ["O", 0.9431, 0.2194, 0.9545], ["O", 0.6825, 0.809, 0.254], ["B", 0.0704, 0.1286, 0.5965], ["Sc", 0.1078, 0.4375, 0.9199], ["O", 0.7166, 0.3105, 0.4566], ["B", 0.5021, 0.5042, 0.1131], ["O", 0.3207, 0.7358, 0.162], ["O", 0.8021, 0.1328, 0.1682], ["B", 0.6394, 0.421, 0.9611], ["O", 0.8396, 0.9883, 0.3216], ["O", 0.6705, 0.0837, 0.3214], ["O", 0.6147, 0.2999, 0.9834], ["B", 0.4558, 0.1687, 0.3464], ["Sc", 0.7379, 0.5005, 0.3757], ["O", 0.0162, 0.5099, 0.0543], ["B", 0.0402, 0.9265, 0.1499], ["O", 0.3699, 0.8294, 0.6738], ["N", 0.7805, 0.7147, 0.4198], ["Sc", 0.0553, 0.216, 0.0929], ["O", 0.5926, 0.8643, 0.781], ["O", 0.0307, 0.9503, 0.2705], ["Sc", 0.1583, 0.2212, 0.3936], ["O", 0.405, 0.447, 0.5375], ["Sc", 0.6341, 0.683, 0.1079], ["O", 0.2716, 0.6918, 0.7852], ["O", 0.9574, 0.7008, 0.5429], ["O", 0.5904, 0.1215, 0.6416], ["B", 0.2391, 0.5903, 0.8445], ["O", 0.7353, 0.6784, 0.9457], ["Sc", 0.6289, 0.2393, 0.8046], ["B", 0.0185, 0.8209, 0.5373], ["O", 0.5097, 0.0899, 0.857], ["O", 0.102, 0.8519, 0.6055], ["O", 0.5495, 0.8038, 0.0104], ["Sc", 0.5453, 0.5106, 0.6261], ["O", 0.1761, 0.1933, 0.2156], ["O", 0.972, 0.2456, 0.3776], ["O", 0.0708, 0.8163, 0.0969], ["O", 0.9402, 0.9971, 0.8384], ["Sc", 0.4517, 0.9118, 0.1212]]}, "run_times": ["r²SCAN and HSE06 on the channel's crystal in our DFT code (8 atoms): 8 s on 16 vCPUs (Intel Xeon).", "melt, quench and vibrations of the glass with PET-MAD, 6 runs (121 atoms): 3,296 to 3,415 s each on 4 vCPUs (AMD EPYC).", "r²SCAN relaxation of the glass in our DFT code, 6 runs (121 atoms): 228 to 532 s each on 16 vCPUs (AMD EPYC).", "levels of the glass in our DFT code, once with HSE06 and twice with dielectric-dependent PBE0, 6 runs (121 atoms): 295 to 1,188 s each on 16 vCPUs (AMD EPYC, Intel Xeon).", "melt and quench of the insulator on the channel with PET-MAD, 10 runs (291 atoms): 1,593 to 5,458 s each on 16 vCPUs (AMD EPYC).", "r²SCAN relaxation of the stack in our DFT code, 10 runs (387 atoms): 239 to 724 s each on 16 vCPUs (AMD EPYC, Intel Xeon)."]}